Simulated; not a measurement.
{"formula": "NiRh3Ir3", "space_group": "P6_3/m", "property": "relaxed structure and formation energy", "method": {"name": "r²SCAN", "program": "our DFT code", "known_error": "On magnetic metals in our tests, it missed measured formation enthalpies by 0.08 eV per atom and volumes by 2% on average. Its competing phases and elements may have used any of our builds. Put on one zero, their energies agreed within 0.13 meV per atom in nine of ten, but about one magnetic run in fifty ended in another state."}, "notes": ["A learned potential took the relaxation's first steps, and DFT finished it. No distortion of lower symmetry was looked for, except any that an order of spins or orbitals brings, so the crystal may be unstable against one.", "The values with spin–orbit coupling rest on a further run, with no atom moved and the spins started along c. All the others leave it out. In our tests on six compounds, our DFT code and VASP differed by 0.01 eV per atom on average in the coupling's effect on the formation energy.", "The hull is built from a list of measured and predicted phases of these elements, in the same method. Most of those were relaxed by a learned potential and then loosely by DFT, which in a few left the potential's cell as it was.", "In our tests the cohesive energies of 22 transition metals missed by 0.4 eV per atom on average, and a compound carries its elements' errors in proportion.", "The states at the Fermi level are averaged over about 0.1 eV.", "The formation energy is relative to ferromagnetic fcc Ni, fcc Rh and fcc Ir.", "Our list of phases has no other structure of this formula, so none was compared.", "r²SCAN can give a metal moments that are too large, or that the real one lacks, and can choose the wrong order."], "structure": {"cell": {"a": 7.107, "c": 4.347}, "sites": [["Ni", "2c", "1/3", "2/3", 0.25], ["Rh", "6h", 0.0522, 0.2415, 0.25], ["Ir", "6h", 0.483, 0.3858, 0.25]], "relaxed_in": "r²SCAN", "before_relaxation": {"source": "a calculated one from the Alexandria database", "space_group": "P6_3/m", "cell": {"a": 7.189, "c": 4.378}, "sites": [["Ni", "2c", "1/3", "2/3", 0.25], ["Rh", "6h", 0.0519, 0.2418, 0.25], ["Ir", "6h", 0.4849, 0.3863, 0.25]]}}, "values": {"formation_energy_eV_per_atom": 0.053, "energy_above_hull_meV_per_atom": 78, "cohesive_energy_eV_per_atom": 6.0, "band_gap_eV": 0.0, "states_at_fermi_level_per_eV_per_atom": 1.28, "unenhanced_sommerfeld_coefficient_mJ_per_K2_per_mol_of_atoms": 3.01, "density_g_per_cm3": 16.49, "volume_Å3_per_atom": 13.58, "magnetic_order": "ferromagnetic", "kind_of_order_is_decided_in_this_method": true, "net_moment_μB_per_formula_unit": 2.1, "formation_energy_with_spin_orbit_eV_per_atom": 0.043, "band_gap_with_spin_orbit_eV": 0.0, "states_at_fermi_level_with_spin_orbit_per_eV_per_atom": 1.36, "dimensions_of_bonding": 3, "is_polar": false, "nearest_neighbours_Å": {"Ir–Ir": 2.64, "Rh–Ir": 2.65, "Ni–Ir": 2.66}, "neighbours": {"Ni": "9 Ir (6 at 2.66 and 3 at 2.69 Å) and 3 Rh at 2.66 Å [anticuboctahedron]", "Rh": "5 Ir at 2.65 to 2.75 Å, 1 Ni at 2.66 Å and 6 Rh (4 at 2.68 and 2 at 2.71 Å) [anticuboctahedron]", "Ir": "4 Ir (2 at 2.64 and 2 at 2.65 Å), 5 Rh at 2.65 to 2.75 Å and 3 Ni (2 at 2.66 and 1 at 2.69 Å) [anticuboctahedron]"}, "lowest_mixture_of_other_formulas": [{"formula": "Rh2Ir", "space_group": "Immm", "share_of_atoms": 0.5, "formation_energy_eV_per_atom": -0.025, "structure_is_from": "Alexandria"}, {"formula": "NiIr", "space_group": "I4_1/amd", "share_of_atoms": 0.286, "formation_energy_eV_per_atom": -0.021, "structure_is_from": "Alexandria"}, {"formula": "Rh4Ir5", "space_group": "I4/mmm", "share_of_atoms": 0.214, "formation_energy_eV_per_atom": -0.028, "structure_is_from": "OQMD"}], "energy_above_that_mixture_meV_per_atom": 78}, "run_times": {"relaxation_and_ground_state": ["The learned potential PET-OMat, first guess at the structure, which DFT may not use (14 atoms): 8 s on 4 vCPUs (AMD EPYC).", "Our DFT code, r²SCAN single point, 2 runs (14 atoms): 25 s (324 k-points, light settings) and 30 s (96 k-points, spin-polarised) on 4 vCPUs (Intel Xeon).", "Our DFT code, r²SCAN single point, 11 runs: from 15 s (14 atoms, 324 k-points, spin-polarised, light settings) to 3.9 min (28 atoms, 180 k-points, spin-polarised, light settings) on 16 vCPUs (Intel Xeon), summing to 12 min.", "Our DFT code, r²SCAN relaxation, 5 runs (5 steps): from 14 s (14 atoms, 243 k-points) to 4.6 min (28 atoms, 126 k-points, spin-polarised) on 16 vCPUs (Intel Xeon), summing to 11 min.", "Our DFT code, r²SCAN single point with band energies (14 atoms, 576 k-points, bands at 168 k-points, spin-polarised): 70 s on 16 vCPUs (Intel Xeon).", "Our DFT code, r²SCAN single point with density of states (14 atoms, 112 k-points, 896-point k-mesh for the density of states, spin-polarised): 26 s on 16 vCPUs (Intel Xeon).", "Our DFT code, r²SCAN+SOC single point with density of states (14 atoms, 112 k-points, 896-point k-mesh for the density of states): 2.1 min on 16 vCPUs (Intel Xeon).", "Together these used 7.2 vCPU-hours."]}}